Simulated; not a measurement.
{"formula": "FeAuCl5", "space_group": "P-1", "property": "magnetic ground state among collinear orders", "method": {"name": "r²SCAN+U+rVV10 (U = 2.5 eV on Fe)", "program": "dft", "known_error": "On oxides and halides with a U in our tests, it told rightly whether a magnet has a net moment or is an antiferromagnet in 158 of 184, missed measured ordered moments by 0.3 μB on average, and gave an order to 10 of 11 that really have none. Its competing phases and elements may have used any of our builds. Put on one zero, their energies agreed within 0.13 meV per atom in nine of ten, but about one magnetic run in fifty ended in another state."}, "notes": ["The moments are spins alone, and a site's is that within a sphere whose radius is about 0.4 of its atom's shortest bond.", "A label such as Au1 counts that element's sites, in the structure's order.", "The values with spin–orbit coupling rest on a further run, with no atom moved and the spins started along c. All the others leave it out."], "caution": "Some of these results are doubtful; see the notes after them.", "values": {"magnetic_order": "antiferromagnetic", "kind_of_order_is_decided_in_this_method": true, "net_moment_μB_per_formula_unit": 0.0, "site_moments_μB": {"Fe": [3.84, -3.84], "Au1": [0.08, -0.08], "Au2": [0.09, -0.09], "Cl2": [0.08, -0.08], "Cl4": [0.08, -0.08], "Cl3": [0.18, -0.18], "Cl5": [0.18, -0.18]}, "with_spin_orbit": {"sizes_of_spin_moments_μB": {"Fe": 3.83, "Cl": {"from": 0.0, "to": 0.18}}}, "without_it_on_the_same_k_points": {"sizes_of_spin_moments_μB": {"Fe": 3.84, "Cl": {"from": 0.0, "to": 0.18}}}, "list_of_orders": [{"order": "the ground state's order (spins opposed in all of the Fe–Fe pairs at 5.00 Å and half at 5.95 Å)", "energy_meV_per_magnetic_atom": -15.9}, {"order": "spins opposed in none of the Fe–Fe pairs at 5.00 Å and all at 5.95 Å", "energy_meV_per_magnetic_atom": -7.0}, {"order": "spins opposed in all of the Fe–Fe pairs at 5.00 Å and none at 5.95 Å", "energy_meV_per_magnetic_atom": -4.6}, {"order": "spins opposed in all of the Fe–Fe pairs at 5.00 Å and all at 5.95 Å", "energy_meV_per_magnetic_atom": -0.6}, {"order": "parallel spins", "energy_meV_per_magnetic_atom": 0}]}, "structure": {"cell": {"a": 6.552, "b": 6.91, "c": 8.925, "alpha": 74.87, "beta": 70.07, "gamma": 82.51}, "sites": [["Fe", "2i", 0.4584, 0.1996, 0.2358], ["Au", "1a", 0, 0, 0], ["Au", "1g", 0, 0.5, 0.5], ["Cl", "2i", 0.0379, 0.2848, 0.7569], ["Cl", "2i", 0.1738, 0.7814, 0.8275], ["Cl", "2i", 0.309, 0.935, 0.4057], ["Cl", "2i", 0.3732, 0.4547, 0.3706], ["Cl", "2i", 0.3811, 0.263, 0.0108]], "relaxed_in": "r²SCAN+U+rVV10 (U = 2.5 eV on Fe)", "starting_structure": "a calculated one from the Alexandria database"}, "ground_state": {"method": "r²SCAN+U+rVV10", "program": "dft", "energy_above_hull_meV_per_atom": 84}, "notes_on_the_results": {"notes": ["By their coarse meshes of k-points, the list's energies can be several meV off.", "The crystal's relaxation began in space group C2/c with 14 atoms in the primitive cell, and didn't keep that symmetry.", "Spins are opposed in all of the Fe–Fe pairs at 4.97 Å and in all at 5.01 Å. The spins form alternating (0 1 −1) layers, 4.7 Å apart.", "This is the lowest state found from 17 collinear starts. The list's distances and energies, per Fe, are from rougher runs with fewer k-points, on the structure to which parallel spins first relaxed. With the two compared states relaxed and with the full k-points, this state lies 9.5 meV per Fe below parallel spins. The list leaves out further states, from +0.6 up. In the list, the state at 0 is a metal.", "Parallel spins gain 15.7 meV per Fe by a distortion that changes the crystal's symmetry, to which an opposed order led, and the comparison allows for that.", "The electrons with a U may settle in several states, and this is the lowest that a search found in this cell.", "The crystal comes out as a metal with its U, which suits insulators: a U favours moments, and an order of charges or orbitals that would open a gap can be missed."]}}